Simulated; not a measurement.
{"material": "amorphous SiO₂/largely crystalline HfO₂ with an oxide layer of 50% Mo and 50% Pm", "family": "dipole layers between amorphous silica and largely crystalline hafnia", "design": {"dopant": "Mo", "codopant": "Pm", "share": 50}, "added_cations_1e14_per_cm2": {"Mo": 3.63, "Pm": 3.63}, "method": "Learned potentials made this structure. NEP89 quenched the two films, and PET-MAD relaxed them, and then, with every mass set to 25 u, melted the middle of the stack at 5000 K, held it at 3200 K for 4.5 ps, cooled it to 1400 K in 9 ps and then to 100 K, and relaxed it. r²SCAN in our DFT code at 500 eV (PAW, Γ point, dipole correction) then relaxed it for up to 12 steps, towards 0.12 eV/Å. Atoms tagged 0 stayed where the potentials put them, and those tagged 2 moved as one body. The undoped stacks' and crystalline oxides' values were calculated beforehand in our DFT code, with the same PAW files. A threshold shift is the vacuum step of a blank, which is the same stack with a layer of HfO₂, less this stack's. The learned potential is poor for open 4f shells, so it melted La in place of Pm, and only the DFT relaxation tells the two apart. There Pm is trivalent, with its 4f electrons held in the core, so their levels are left out of the gap.", "check_against_measurements": "This method missed its check: for six elements, differences between mean shifts were 0.32 V off, where 0.25 was allowed and predicting no change gives 0.44. That supports a large change's direction, and not its size. The other quantities are unchecked. No measured shift was compared for Mo. No measured shift was compared for Pm.", "limits": "There is no silicon channel, gate metal or fixed charge, and the layer was put at the interface by hand. The potentials have no explicit long-range electrostatics. PET-MAD's energies favour large dipoles more than r²SCAN's do, so it probably exaggerates differences between layers. The slab's free faces can set its gap. The melt's height is fixed by an assumed volume for each oxide, which the added thickness mostly repeats.", "note": "This is one small glass. Its step scatters from glass to glass by 0.6 to 1.2 V, depending on the layer, so only the mean of many is a prediction. A state's shares are as our DFT code divides it among the atoms, and another division would give other shares.", "caution": "Some of these results are doubtful; see the notes after them.", "zero_of_the_shifts": "The blank only adds HfO₂ to HfO₂, which should shift nothing, yet its vacuum step lies 0.26 ± 0.05 V from that of the stack with no layer, for an unknown cause. So the zero of these shifts is unsure by about that much, and those from the blank were mostly more negative than the measured ones.", "threshold_shift_of_all_cells_V": {"mean": -0.366, "standard_error": 0.074, "cells": 124, "mean_from_the_stack_with_no_layer": -0.095}, "r2SCAN": {"vacuum_step_hafnia_less_silica_eV": -0.602, "slab_gap_eV": 2.704, "highest_filled_state_shares": {"O": 0.95, "Si": 0.0, "Hf": 0.04, "Mo": 0.0, "Pm": 0.0}, "lowest_empty_state_shares": {"O": 0.4, "Si": 0.01, "Hf": 0.01, "Mo": 0.57, "Pm": 0.02}, "threshold_shift_V": -1.02, "largest_force_left_eV_per_angstrom": 0.055, "dopants": {"Mo": {"effective_coordination_number": 3.9, "oxygen_bond_angstrom": 1.772, "share_of_its_oxygens_on_Si": 0.06, "share_of_its_oxygens_on_Hf": 0.44}, "Pm": {"effective_coordination_number": 5.63, "oxygen_bond_angstrom": 2.354, "share_of_its_oxygens_on_Si": 0.3, "share_of_its_oxygens_on_Hf": 0.43}}, "Si_O_Si_bridges": 45, "oxygens_on_one_Si": 6, "O_O_bonds": 0}, "structure_from_the_learned_potentials": {"cell_angstrom": [10.5, 10.5, 30.0], "elements": "O Si O Si O O O Si Si Si Si O O O O O O O Si O O O O O O O O Si Si O O O Si Si Si Si O O O O O Si O Si Si O O Si O O O Si Si Si O O Si O O O O O O O O O O Si Si O O Si O O O O Hf O Hf O Hf O O O O O O O Hf O O O O Hf O Hf Hf Hf Hf Hf O O O O O O O O Hf Hf O O O O O O O O Hf Hf O O Hf O Hf O O Hf O Hf O Hf O O Hf O Hf O Hf Hf O Hf O O O Mo O Mo O O O O O Pm O O Pm O O O O Pm O O Pm Mo Mo O O O", "tags": "11100011011101111000110011011101001011001111000111100000000100000100000112211211111112122112122122112222121111211122211212222222211211212212112211111111111111111111111111", "positions_angstrom": [[7.109, 5.952, 13.758], [1.774, 2.062, 12.025], [6.481, 2.766, 9.778], [8.991, 2.382, 6.403], [5.299, 9.043, 7.302], [9.316, 6.219, 5.317], [0.202, 2.16, 11.5], [9.582, 0.965, 11.513], [4.609, 7.704, 7.885], [2.022, 4.905, 11.365], [5.984, 4.277, 10.214], [1.543, 9.918, 9.396], [9.418, 9.768, 7.664], [0.126, 10.126, 11.648], [7.008, 5.399, 9.698], [3.198, 6.027, 11.572], [4.513, 4.775, 9.703], [3.86, 3.095, 8.19], [1.38, 1.75, 6.762], [6.755, 5.609, 5.31], [2.35, 3.583, 12.224], [4.273, 7.643, 9.504], [10.026, 8.776, 5.316], [5.055, 3.831, 6.051], [6.038, 4.356, 11.892], [8.587, 1.117, 10.199], [8.08, 2.36, 7.757], [3.629, 7.574, 11.012], [9.584, 5.693, 11.612], [9.013, 7.503, 15.11], [10.437, 7.407, 7.515], [2.491, 10.279, 16.381], [5.292, 5.45, 5.983], [2.692, 6.386, 6.334], [2.523, 0.684, 9.367], [8.342, 5.941, 8.943], [4.654, 7.98, 12.146], [9.524, 5.628, 9.987], [0.071, 2.704, 6.675], [8.96, 0.892, 5.698], [1.942, 4.478, 9.798], [0.937, 9.137, 10.638], [0.666, 5.583, 11.872], [8.124, 7.326, 13.747], [9.948, 10.167, 6.166], [8.339, 5.241, 7.502], [8.464, 3.611, 5.484], [7.462, 1.624, 9.085], [7.196, 8.627, 13.711], [10.262, 8.29, 9.967], [1.879, 1.239, 13.386], [4.161, 2.634, 6.668], [5.199, 0.071, 7.817], [8.218, 5.172, 5.883], [0.951, 0.298, 6.164], [2.693, 2.35, 5.996], [10.4, 7.28, 5.884], [2.547, 5.174, 7.427], [3.906, 0.121, 8.795], [8.667, 4.444, 12.141], [8.208, 7.57, 8.784], [5.4, 6.366, 7.35], [3.919, 6.022, 5.3], [6.625, 0.3, 8.525], [1.715, 1.569, 8.325], [2.658, 1.386, 10.81], [4.995, 1.237, 6.691], [9.597, 8.398, 8.514], [3.162, 4.442, 8.755], [3.12, 7.67, 7.228], [1.366, 6.71, 5.482], [7.288, 4.47, 12.966], [5.493, 4.475, 19.124], [1.824, 9.698, 24.696], [1.825, 6.2, 24.7], [7.994, 4.486, 19.035], [4.017, 4.423, 20.524], [1.822, 2.697, 24.696], [6.757, 9.536, 18.645], [0.121, 6.273, 20.926], [4.291, 1.044, 20.512], [2.997, 6.184, 20.626], [0.327, 0.823, 19.127], [5.474, 6.221, 21.005], [7.788, 9.559, 16.908], [4.229, 4.45, 22.687], [8.175, 2.598, 20.756], [9.479, 4.455, 22.685], [2.975, 7.948, 24.272], [4.99, 9.69, 21.013], [0.012, 9.67, 21.135], [9.482, 7.948, 22.687], [8.806, 3.864, 16.355], [2.971, 0.948, 24.269], [6.75, 0.95, 22.883], [9.33, 8.186, 17.059], [0.389, 9.698, 23.167], [5.64, 6.199, 23.171], [4.168, 7.853, 20.514], [9.383, 7.98, 20.528], [9.476, 0.954, 22.684], [1.504, 4.45, 22.882], [9.515, 9.702, 24.635], [9.513, 2.702, 24.636], [4.851, 0.251, 14.578], [9.517, 6.2, 24.642], [8.127, 9.824, 20.139], [2.759, 8.482, 19.152], [1.486, 9.854, 18.352], [9.333, 4.448, 20.568], [6.754, 4.451, 22.881], [5.461, 2.725, 20.979], [2.779, 4.161, 18.895], [5.599, 7.89, 19.02], [4.225, 0.949, 22.686], [7.076, 6.199, 24.699], [4.266, 9.7, 24.644], [0.158, 9.61, 16.725], [6.773, 2.822, 19.3], [8.221, 0.95, 24.268], [5.055, 4.546, 15.266], [4.266, 6.197, 24.64], [8.225, 7.949, 24.271], [1.509, 7.949, 22.88], [2.972, 4.447, 24.27], [7.073, 2.702, 24.698], [6.756, 7.948, 22.882], [5.636, 2.701, 23.17], [7.075, 9.698, 24.697], [9.416, 0.898, 20.574], [2.442, 5.769, 14.837], [5.637, 9.698, 23.171], [0.21, 2.632, 21.046], [8.134, 6.272, 20.814], [0.386, 2.7, 23.167], [5.949, 0.916, 19.21], [8.223, 4.45, 24.27], [1.5, 0.949, 22.88], [1.54, 2.619, 19.409], [0.388, 6.2, 23.171], [2.946, 2.65, 20.89], [6.781, 6.122, 19.34], [4.231, 7.955, 22.689], [4.263, 2.699, 24.639], [5.199, 10.002, 17.223], [0.813, 6.442, 14.935], [1.002, 8.018, 14.073], [9.535, 2.389, 16.941], [6.86, 5.704, 16.885], [2.856, 0.825, 19.084], [7.214, 3.433, 14.21], [0.078, 8.277, 18.86], [8.137, 7.656, 18.675], [7.303, 0.215, 14.55], [6.363, 2.882, 17.067], [9.014, 7.02, 12.389], [1.489, 6.141, 18.879], [4.147, 8.104, 15.422], [8.535, 1.789, 18.334], [2.177, 8.317, 11.236], [0.771, 2.521, 17.167], [4.493, 6.429, 13.778], [0.159, 4.203, 19.103], [0.429, 6.703, 16.722], [0.572, 10.321, 14.446], [6.616, 4.231, 15.976], [4.144, 9.797, 15.871], [10.265, 5.255, 14.31], [9.298, 1.245, 15.586], [8.792, 0.777, 12.898]]}, "structure_after_r2SCAN": {"cell_angstrom": [10.5, 10.5, 30.0], "elements": "O Si O Si O O O Si Si Si Si O O O O O O O Si O O O O O O O O Si Si O O O Si Si Si Si O O O O O Si O Si Si O O Si O O O Si Si Si O O Si O O O O O O O O O O Si Si O O Si O O O O Hf O Hf O Hf O O O O O O O Hf O O O O Hf O Hf Hf Hf Hf Hf O O O O O O O O Hf Hf O O O O O O O O Hf Hf O O Hf O Hf O O Hf O Hf O Hf O O Hf O Hf O Hf Hf O Hf O O O Mo O Mo O O O O O Pm O O Pm O O O O Pm O O Pm Mo Mo O O O", "tags": "11100011011101111000110011011101001011001111000111100000000100000100000112211211111112122112122122112222121111211122211212222222211211212212112211111111111111111111111111", "positions_angstrom": [[7.004, 6.006, 13.538], [1.773, 2.046, 12.017], [6.456, 2.765, 9.724], [8.991, 2.382, 6.403], [5.299, 9.043, 7.302], [9.316, 6.219, 5.317], [0.215, 2.156, 11.445], [9.591, 0.968, 11.482], [4.609, 7.704, 7.885], [2.018, 4.89, 11.353], [5.97, 4.276, 10.157], [1.557, 9.915, 9.388], [9.418, 9.768, 7.664], [0.138, 10.128, 11.619], [7.015, 5.401, 9.695], [3.202, 6.004, 11.543], [4.517, 4.809, 9.651], [3.86, 3.095, 8.19], [1.38, 1.75, 6.762], [6.755, 5.609, 5.31], [2.326, 3.577, 12.224], [4.276, 7.642, 9.49], [10.026, 8.776, 5.316], [5.055, 3.831, 6.051], [5.978, 4.322, 11.819], [8.584, 1.13, 10.18], [8.08, 2.36, 7.757], [3.648, 7.562, 11.0], [9.588, 5.684, 11.526], [8.882, 7.376, 14.93], [10.437, 7.407, 7.515], [2.328, 10.169, 16.024], [5.292, 5.45, 5.983], [2.692, 6.386, 6.334], [2.527, 0.687, 9.368], [8.342, 5.941, 8.943], [4.694, 7.921, 12.114], [9.574, 5.602, 9.901], [0.071, 2.704, 6.675], [8.96, 0.892, 5.698], [1.946, 4.448, 9.792], [0.957, 9.126, 10.628], [0.668, 5.61, 11.807], [8.046, 7.354, 13.537], [9.948, 10.167, 6.166], [8.339, 5.241, 7.502], [8.464, 3.611, 5.484], [7.457, 1.624, 9.074], [7.262, 8.732, 13.482], [10.282, 8.285, 9.951], [1.864, 1.204, 13.356], [4.161, 2.634, 6.668], [5.199, 0.071, 7.817], [8.218, 5.172, 5.883], [0.951, 0.298, 6.164], [2.693, 2.35, 5.996], [10.4, 7.28, 5.884], [2.547, 5.174, 7.427], [3.906, 0.121, 8.795], [8.634, 4.446, 12.003], [8.208, 7.57, 8.784], [5.4, 6.366, 7.35], [3.919, 6.022, 5.3], [6.625, 0.3, 8.525], [1.715, 1.569, 8.325], [2.679, 1.398, 10.8], [4.995, 1.237, 6.691], [9.597, 8.398, 8.514], [3.162, 4.442, 8.755], [3.12, 7.67, 7.228], [1.366, 6.71, 5.482], [7.261, 4.507, 12.829], [5.339, 4.341, 18.768], [1.67, 9.573, 24.337], [1.671, 6.076, 24.341], [7.836, 4.361, 18.732], [3.866, 4.317, 20.166], [1.668, 2.573, 24.337], [6.572, 9.405, 18.367], [-0.029, 6.142, 20.56], [4.154, 0.923, 20.16], [2.829, 6.068, 20.302], [0.194, 0.717, 18.763], [5.305, 6.083, 20.654], [7.607, 9.502, 16.611], [4.075, 4.326, 22.328], [8.02, 2.501, 20.481], [9.324, 4.331, 22.326], [2.821, 7.824, 23.913], [4.857, 9.559, 20.632], [-0.122, 9.564, 20.769], [9.328, 7.823, 22.328], [8.756, 3.809, 16.17], [2.817, 0.824, 23.91], [6.596, 0.826, 22.524], [9.184, 8.116, 16.8], [0.235, 9.574, 22.808], [5.486, 6.075, 22.812], [4.0, 7.72, 20.163], [9.208, 7.889, 20.198], [9.321, 0.83, 22.325], [1.35, 4.326, 22.523], [9.361, 9.578, 24.276], [9.359, 2.578, 24.277], [4.912, 0.33, 14.49], [9.363, 6.075, 24.283], [7.969, 9.714, 19.839], [2.577, 8.314, 18.816], [1.347, 9.728, 18.033], [9.183, 4.33, 20.224], [6.6, 4.327, 22.522], [5.306, 2.608, 20.64], [2.595, 4.106, 18.562], [5.432, 7.737, 18.687], [4.071, 0.825, 22.327], [6.922, 6.075, 24.34], [4.112, 9.576, 24.285], [-0.016, 9.546, 16.44], [6.639, 2.701, 19.008], [8.067, 0.826, 23.909], [5.014, 4.457, 15.017], [4.112, 6.073, 24.281], [8.071, 7.824, 23.912], [1.355, 7.825, 22.521], [2.817, 4.323, 23.911], [6.919, 2.577, 24.338], [6.602, 7.824, 22.523], [5.482, 2.576, 22.811], [6.921, 9.574, 24.338], [9.269, 0.805, 20.21], [2.373, 5.847, 14.513], [5.483, 9.574, 22.812], [0.074, 2.522, 20.678], [7.983, 6.162, 20.477], [0.232, 2.576, 22.808], [5.813, 0.809, 18.878], [8.069, 4.326, 23.911], [1.346, 0.825, 22.521], [1.42, 2.517, 19.051], [0.234, 6.076, 22.812], [2.815, 2.533, 20.52], [6.628, 6.0, 19.006], [4.077, 7.831, 22.33], [4.109, 2.575, 24.28], [4.909, 9.799, 17.072], [0.723, 6.467, 14.693], [0.767, 8.082, 13.884], [9.492, 2.347, 16.771], [6.772, 5.634, 16.666], [2.716, 0.684, 18.746], [7.236, 3.455, 14.05], [-0.079, 8.155, 18.554], [7.957, 7.585, 18.37], [7.25, 0.191, 14.468], [6.299, 2.725, 16.773], [8.964, 7.022, 12.212], [1.292, 6.035, 18.649], [4.125, 8.105, 15.04], [8.44, 1.697, 18.127], [2.198, 8.305, 11.22], [0.752, 2.415, 16.838], [4.438, 6.321, 13.66], [-0.031, 4.064, 18.705], [0.403, 6.672, 16.486], [0.407, 10.346, 14.276], [6.556, 4.141, 15.774], [4.03, 9.768, 15.591], [10.19, 5.24, 14.118], [9.179, 1.189, 15.441], [8.841, 0.768, 12.88]]}, "notes_on_the_results": {"known_limit": "Where our DFT code holds a lanthanide's 4f shell in the core, it uses pslibrary's PAW files with an added f projector. That projector was set by agreement with VASP, so a repeat in VASP isn't wholly independent. "}, "run_times": ["melt and quench of 2 cells with the learned potential PET-MAD, 64 runs (170 atoms): 2,472 to 7,018 s each on 4 vCPUs (AMD EPYC, Intel Xeon).", "r²SCAN relaxation in our DFT code, 126 runs (170 atoms): 130 to 1,284 s each on 16 vCPUs (AMD EPYC, Intel Xeon).", "HSE06 single point in our DFT code, 4 runs (170 atoms): 498 to 1,972 s each on 16 vCPUs (AMD EPYC, Intel Xeon)."]}